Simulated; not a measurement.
{"formula": "Nb3Se5Cl7", "space_group": "P2_1/m", "property": "the gap in a hybrid whose exact exchange follows the crystal's screening at every distance", "method": {"name": "a range-separated dielectric-dependent hybrid, starting from the crystal as relaxed in r²SCAN+rVV10", "program": "dft", "run_in": "DD-RSH-CAM with spin–orbit coupling", "in_general": "DD-RSH-CAM (Chen et al., 2018, Phys. Rev. Materials 2, 073803) has full exact exchange at short range, and at long range a share 1/ε∞, by r²SCAN. Elements beyond Ni bring spin–orbit coupling, except beside some lanthanides. Zero-point motion is omitted. On 37 semiconductors without O or Cu, at measured cells, its mean error was 0.16 eV, and plain HSE06's 0.22. Many oxides' gaps are 0.5 to 1 eV too wide. The DFT code gives the permittivity, the screening and the levels. Our own scripts fit the range, and find the band edges, taking levels between the k-mesh's points from a like hybrid of shorter range.", "caveats": ["Where a band edge is made of d levels whose shell isn't full, DD-RSH-CAM's gap can be far too wide: by 1 to 3 eV in the monoxides from MnO to NiO (Liu et al., 2020, J. Phys.: Condens. Matter 32, 015502). In our tests it is 0.7 eV too wide in TiO₂, whose shell is empty, and in LiCoO₂, whose cobalt has no moment, it is 6.5 eV where HSE06 gives 4.2."]}, "notes": ["Where a band edge is made of d levels whose shell isn't full, DD-RSH-CAM's gap can be far too wide: by 1 to 3 eV in the monoxides from MnO to NiO (Liu et al., 2020, J. Phys.: Condens. Matter 32, 015502). In our tests it is 0.7 eV too wide in TiO₂, whose shell is empty, and in LiCoO₂, whose cobalt has no moment, it is 6.5 eV where HSE06 gives 4.2."], "values": {"band_gap_by_DD-RSH-CAM_in_eV": 2.69, "excess_of_the_least_direct_gap_over_the_band_gap_by_DD-RSH-CAM_in_eV": 0, "electronic_permittivity_by_r²SCAN": 5.23, "inverse_range_of_the_screening_in_Å⁻¹": 1.25}, "structure": {"cell": {"a": 7.62, "b": 12.661, "c": 8.093, "beta": 106.88}, "sites": [["Nb", "2e", 0.0958, 0.25, 0.018], ["Nb", "4f", 0.4769, 0.1096, 0.4405], ["Se", "2e", 0.0719, 0.25, 0.7322], ["Se", "4f", 0.2112, 0.5298, 0.3728], ["Se", "4f", 0.3131, 0.026, 0.6548], ["Cl", "2e", 0.2103, 0.25, 0.3713], ["Cl", "2e", 0.5547, 0.25, 0.6833], ["Cl", "2e", 0.6754, 0.25, 0.3525], ["Cl", "4f", 0.1078, 0.6171, 0.9613], ["Cl", "4f", 0.3526, 0.1169, 0.0984]], "relaxed_in": "r²SCAN+rVV10", "starting_structure": "a measured one from the Crystallography Open Database"}, "notes_on_the_results": {"notes": ["The DFT code calculated the crystal as relaxed in r²SCAN+rVV10, with no atom moved, and made its orbitals self-consistent in the dielectric-dependent hybrid DD-RSH-CAM. Here its share of exact exchange falls from 100% at short range to 19.1% at long range, and the rest is PBE's. The share is half way down when two electrons are 0.38 Å apart.", "The share at long range is the inverse of the electronic permittivity, which by perturbation theory in r²SCAN is 5.23, the mean of the principal values 4.50, 5.24 and 5.94.", "The inverse range, μ = 1.25 Å⁻¹, is fitted to the screening, as calculated at 1708 wavevectors in the random-phase approximation on r²SCAN's bands.", "Band gap in DD-RSH-CAM, with spin–orbit coupling: 2.69 eV, direct, at the zone-boundary point k = (0.5, 0, −0.5). Without the coupling the band gap is 2.70 eV. The change that the coupling makes was found on a coarser k-mesh. Here k is in the reciprocal axes of the conventional cell."]}, "run_times": {"this_calculation": ["r²SCAN DFPT permittivity and Born charges with their ground state (30 atoms, 32 k-points, further k-points of its own for the field's response): 53 s on 16 vCPUs (AMD EPYC).", "RPA@r²SCAN dielectric matrix at one q-point with its ground state (30 atoms, 1 k-point, 3,117 empty bands, 100 eV screening cutoff): 3.1 min on 16 vCPUs (Intel Xeon).", "DD-RSH-CAM single point, 2 runs (30 atoms): 2.9 min (8 k-points) and 4.7 min (12 k-points) on 32 vCPUs (Intel Xeon).", "DD-RSH-CAM's screened stand-in single point with band energies, 2 runs (30 atoms): 3.1 min (8 k-points, bands at 5 k-points) and 5.3 min (12 k-points, bands at 7 k-points) on 32 vCPUs (AMD EPYC).", "r²SCAN+SOC single point with band energies (30 atoms, 12 k-points, with a search for the band edges over many further k-points): 49 s on 16 vCPUs (Intel Xeon).", "DD-RSH-CAM+SOC single point (30 atoms, 8 k-points): 24 min on 32 vCPUs (AMD EPYC).", "DD-RSH-CAM's screened stand-in+SOC single point with band energies (30 atoms, 8 k-points, bands at 1 k-point): 22 min on 32 vCPUs (AMD EPYC).", "Together these used 34 vCPU-hours."]}}